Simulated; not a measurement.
{"formula": "HfSnSe3", "space_group": "Pnma", "property": "dielectric response", "method": {"name": "r²SCAN perturbation theory for the field, and r²SCAN+rVV10 finite displacements for the vibrations, at 0 K", "program": "dft"}, "notes": ["In our tests on crystals that have gaps under 1.5 eV and no Pb or Bi, the electronic permittivity was up to 40% off.", "The indices and the reflectance, at normal incidence, hold well below the gap and above the vibrations, and the polarisability is by Clausius and Mossotti's relation. A single permittivity is a mean over directions, and the single index and the reflectance follow from the mean electronic permittivity. The principal indices are listed lowest first, and the birefringence is their spread.", "Tensors have x along a and y in the plane of a and b, and a Born tensor is that of the atom at its site's listed position, with a row for each direction of the field. An element's sites are numbered in the structure's order.", "The listed frequencies are harmonic, at Γ and transverse, with each degenerate set given once. Stability away from Γ wasn't calculated.", "The values leave out spin–orbit coupling."], "caution": "Some of these results are doubtful; see the notes after them.", "values": {"static_permittivity": 21.0, "electronic_permittivity": 9.01, "ionic_permittivity": 12.0, "refractive_index": 3.0, "principal_refractive_indices": [2.844, 2.946, 3.205], "birefringence": 0.361, "reflectance_below_the_gap": 0.25, "electronic_polarisability_Å3_per_formula_unit": 23.3, "static_permittivity_tensor": [[15.0, 0, 0], [0, 31.1, 0], [0, 0, 16.8]], "electronic_permittivity_tensor": [[8.68, 0, 0], [0, 10.3, 0], [0, 0, 8.09]], "born_charges_e": [{"site": "Hf", "mean": 4.75, "tensor": [[4.59, 0, 1.27], [0, 6.84, 0], [1.39, 0, 2.82]]}, {"site": "Sn", "mean": 2.67, "tensor": [[2.34, 0, -0.26], [0, 2.76, 0], [-0.47, 0, 2.91]]}, {"site": "Se1", "mean": -2.77, "tensor": [[-2.52, 0, -0.3], [0, -3.36, 0], [-0.67, 0, -2.42]]}, {"site": "Se2", "mean": -2.55, "tensor": [[-2.32, 0, -0.38], [0, -3.74, 0], [0.48, 0, -1.6]]}, {"site": "Se3", "mean": -2.1, "tensor": [[-2.09, 0, -0.73], [0, -2.49, 0], [-0.34, 0, -1.72]]}], "infrared_active_frequencies_cm-1": [25, 34, 42, 49, 56, 91, 95, 113, 133, 136, 145, 153, 160, 165, 168, 177, 193, 194, 202, 203, 209, 222], "permittivity_that_each_adds": [0.03, 0.02, 1.59, 0.3, 0.51, 0.02, 0.11, 5.94, 0.22, 0.62, 0.02, 0.48, 0.24, 1.18, 0.31, 0.01, 0.04, 0.0, 0.0, 0.04, 0.25, 0.01], "other_optical_frequencies_cm-1": [23, 37, 40, 43, 46, 49, 52, 55, 59, 59, 60, 70, 105, 106, 111, 121, 122, 139, 146, 146, 148, 150, 153, 155, 156, 166, 169, 178, 180, 194, 196, 200, 206, 207, 211], "highest_polar_longitudinal_frequency_cm-1": 223}, "structure": {"cell": {"a": 9.642, "b": 3.829, "c": 14.541}, "sites": [["Hf", "4c", 0.1577, 0.25, 0.0504], ["Sn", "4c", 0.0502, 0.25, 0.6664], ["Se", "4c", 0.0175, 0.25, 0.8912], ["Se", "4c", 0.1723, 0.25, 0.4906], ["Se", "4c", 0.2646, 0.25, 0.218]], "relaxed_in": "r²SCAN+rVV10", "starting_structure": "a calculated one from the Alexandria database"}, "ground_state": {"method": "r²SCAN+rVV10", "program": "dft", "energy_above_hull_meV_per_atom": 1, "magnetic_order": "none"}, "notes_on_the_results": {"notes": ["The least direct gap is only 1.02 eV in r²SCAN+rVV10, whose gaps are usually too narrow, so the electronic permittivity and the figures that grow with it may be too large. In our tests r²SCAN's ε∞ was 7% above measurement in GaAs, but 29% in Cu₂O, whose band edge has d states.", "Of the 12.0 that the ions add to the mean permittivity, 5.94 comes from the vibration at 113 cm⁻¹ (kinetic energy 64% Se and 32% Hf), 1.59 from that at 42 cm⁻¹ (48% Sn, 32% Se and 20% Hf) and 1.18 from that at 165 cm⁻¹ (71% Se and 20% Hf). The polar vibrations' mean frequency, weighted by what each adds and taken over inverse squares, is 81 cm⁻¹.", "The lowest optical vibration's kinetic energy is 42% Se, 38% Hf and 20% Sn, and the highest one's 56% Se and 37% Hf.", "The structure's symmetry forbids piezoelectricity.", "The remaining notes are on the crystal's structure and ground state.", "At its size, the gap in r²SCAN+rVV10 is typically 20 to 40% too narrow, by our tests, and can be under half the real one."], "on_the_method": {"known_error": "In our tests against measurements, in r²SCAN, electronic permittivities over 5, in transition metals' compounds, were typically 16% too high (12 crystals), and static ones from 20 to 40 were 16% off (20, mostly measured at room temperature)."}}, "run_times": {"this_property": ["r²SCAN+rVV10 finite-difference Γ-point phonons with their ground state (20 atoms, 48 k-points): 2.6 min on 16 vCPUs (AMD EPYC).", "r²SCAN DFPT permittivity and Born charges with their ground state (20 atoms, 48 k-points, 240-point k-mesh for the density and further k-points of its own for the field's response): 19 min on 16 vCPUs (Intel Xeon).", "Together these used 5.9 vCPU-hours."]}}